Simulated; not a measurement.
{"formula": "Fe2Ni8Rh", "space_group": "C2/m", "property": "plasma frequency and Fermi velocity", "method": {"name": "r²SCAN", "program": "The DFT code and BoltzTraP2 26.3.1", "known_error": "In our tests on 28 metals, its plasma frequencies missed the measured ones by 13% in the median and were mostly too high, most of all in the magnets Fe and FeSn, at 1.7 and 2.6 times the measured."}, "notes": ["The sums over the Fermi surface are at 300 K, without spin–orbit coupling. The plasma frequency is Drude's, unscreened. All electrons are taken to have one mean free path λ, which isn't calculated. Correlations that make electrons heavier are left out.", "These are the figures of the magnetic order that is given, and can change much with that order.", "The remaining notes are on the crystal's structure and ground state.", "r²SCAN puts the magnetic metals Cr, Fe and Co too low in energy beside many of their compounds, so one that has been made can seem unstable, most of all where that element is among its competing phases.", "r²SCAN can give a metal moments that are too large, or that the real one lacks, and can choose the wrong order."], "caution": "Some of these results are doubtful; see the notes after them.", "values": {"plasma_frequency_eV": 4.72, "rms_fermi_velocity_1e5_m_per_s": 3.25, "resistivity_times_mean_free_path_1e-16_ohm_m2": 11.1, "lowest_plasma_frequency_eV": 4.48, "highest_plasma_frequency_eV": 5.02, "resistivity_times_mean_free_path_along_best_axis_1e-16_ohm_m2": 9.92, "resistivity_times_mean_free_path_along_worst_axis_1e-16_ohm_m2": 12.9, "spin_polarisation_of_current_percent": 72}, "structure": {"cell": {"a": 12.772, "b": 3.538, "c": 5.619, "beta": 105.41}, "sites": [["Fe", "4i", 0.3602, 0, 0.8133], ["Ni", "4i", 0.0912, 0, 0.4598], ["Ni", "4i", 0.1837, 0, 0.9048], ["Ni", "4i", 0.2723, 0, 0.3651], ["Ni", "4i", 0.4528, 0, 0.2782], ["Rh", "2a", 0, 0, 0]], "relaxed_in": "r²SCAN", "starting_structure": "a calculated one from the Alexandria database"}, "ground_state": {"method": "r²SCAN", "program": "dft", "energy_above_hull_meV_per_atom": 29, "magnetic_order": "ferromagnetic"}, "notes_on_the_results": {"notes": ["The plasma frequency is 5.02 eV at 15° from a, 4.64 along b and 4.48 at 15° from the normal to the ab plane, with a root mean square of 4.72.", "The resistivity times λ is 9.92 × 10⁻¹⁶ Ω m² along b, 10.8 at 14° from a and 12.9 at 14° from the normal to the ab plane, with a harmonic mean of 11.1.", "The mean plasma frequency is 4.37 eV for the majority spin and 1.78 eV for the minority spin, which add in squares. In these sums the two spins have 0.13 and 0.77 states per eV and atom, with root-mean-square velocities of 7.82 and 1.32 × 10⁵ m/s. With one relaxation time, the current's spin polarisation is 72%, in favour of the majority spin.", "A check of the slopes at some points suggests that the interpolation makes the plasma frequency about 3% too low.", "The remaining notes are on the crystal's structure and ground state.", "The ground state leaves out spin–orbit coupling, which is strong on Rh, and can change or remove the moments, and with them the order and any gap."]}, "run_times": {"this_property": ["r²SCAN single point with band energies, 51 runs (11 atoms, 800 k-points, spin-polarised): from 31 s (bands at 176 k-points) to 54 s (bands at 342 k-points) on 16 vCPUs (AMD EPYC), summing to 36 min.", "BoltzTraP2, band interpolation and Boltzmann transport, 3 runs (11 atoms): from 27 s (18 bands, 176 irreducible k-points) to 38 s (19 bands, 1,217 irreducible k-points) on 4 vCPUs (AMD EPYC), summing to 94 s.", "BoltzTraP2, band interpolation and Boltzmann transport, 2 runs (11 atoms, 19 bands): 69 s (3,724 irreducible k-points) and 6.8 min (9,898 irreducible k-points) on 32 vCPUs (AMD EPYC).", "Together these used 14 vCPU-hours."]}}